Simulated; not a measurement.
{"formula": "HgMnF2", "space_group": "R-3m", "property": "orbital make-up of the electronic states", "method": {"name": "r²SCAN+U+rVV10 (U = 1.7 eV on Mn), with Löwdin's projections of the states", "program": "our DFT code", "known_error": "In our tests on eleven compounds of Cr to Ni, VASP's U, which acts on other orbitals than our DFT code's, gave the d states 1 to 9 points more of the valence edge, in one made the lowest empty state another band's, and moved the d states' centre up by up to 0.4 eV and the anion's p down by up to 0.6 in the five where those were compared, while another choice of orbitals often changes a share by 10 to 60% of itself."}, "notes": ["Our DFT code projects the states on free atoms' orbitals, made orthogonal by Löwdin's method, and our own script averages over energy, so counts and shares are approximate.", "A shell's centre is the mean energy of the middle 80% of its filled states, over all its element's atoms, and its marks are the means around their 10% and 90% points. Its count includes its share of the bonds, so a formally empty shell has one too.", "What a shell has below the lowest energy that is counted, as in the 2s bands of N, O and F, is left out, so its count can be short.", "Energies are from the Fermi level, and states are counted down to −12 eV, or −17 for Hg 5d. A shell may have gaps between its marks, so its centre is a mean and needn't be a level. Weight in a distant band can pull a mark far out, and the centre too.", "The U lowers the filled states of the shell that it acts on and raises the empty ones, so these figures depend on its size.", "Densities of states are of both spins, and are converged to about 5%, except beside narrow peaks and in dips. Those at the Fermi level are averaged over about 0.1 eV, so beside a steep edge they take in its tail.", "These states are calculated without spin–orbit coupling, which would split Hg 5d.", "The remaining notes are on the crystal's structure and ground state.", "r²SCAN+U+rVV10 can choose the wrong magnetic order, or give one to a crystal that really has none."], "caution": "Some of these results are doubtful; see the notes after them.", "values": {"filled_shells": {"Hg 5d": {"electrons_per_atom": 10.0, "centre_eV": -6.14, "lower_mark_eV": -6.7, "upper_mark_eV": -5.7}, "Mn 3d": {"electrons_per_atom": 5.1, "centre_eV": -4.71, "lower_mark_eV": -8.0, "upper_mark_eV": -3.0}, "F 2p": {"electrons_per_atom": 5.7, "centre_eV": -7.28, "lower_mark_eV": -8.5, "upper_mark_eV": -5.3}}, "states_at_the_fermi_level_per_eV_per_atom": 0.013, "mean_states_per_eV_per_atom_in_ranges_from_the_fermi_level": {"−1.5 to 0 eV": 0.1, "−0.3 to 0 eV": 0.057, "0 to 0.3 eV": 0.008, "0 to 1.5 eV": 0.061}, "shares_at_the_fermi_level_percent": {"F 2p": 1, "Hg 5d": 1, "the rest": 98}, "states_at_the_fermi_level_per_eV_per_atom_of_its_element": {"Hg 5d": 0.0, "Mn 3d": 0.0, "F 2p": 0.0}}, "structure": {"cell": {"a": 3.309, "c": 24.287}, "sites": [["Hg", "3a", 0, 0, 0], ["Mn", "3b", 0, 0, 0.5], ["F", "6c", 0, 0, 0.1279]], "relaxed_in": "r²SCAN+U+rVV10 (U = 1.7 eV on Mn)", "starting_structure": "a calculated one from the Alexandria database"}, "ground_state": {"method": "r²SCAN+U+rVV10", "program": "our DFT code", "energy_above_hull_meV_per_atom": 156, "magnetic_order": "ferromagnetic", "kind_of_order_is_decided_in_this_method": false}, "notes_on_the_results": {"notes": ["Within 1.5 eV of the Fermi level the density of states, per eV and atom and averaged over about 0.1 eV, is highest (0.17) at −0.70 eV. Within 1.5 eV of the Fermi level it is lowest (0.007) at +0.10 eV.", "The rest of the states lies in shells that aren't named, such as most elements' outer s, or in no orbital, as between the atoms. At the Fermi level it is so large that the named shells are a poor description. Most metals' empty p shells aren't projected on, so their neighbours' counts and shares take in part of that weight.", "The remaining notes are on the crystal's structure and ground state.", "The crystal's strongest bonds, judged by their lengths, formed layers before its relaxation, and now form a three-dimensional network.", "The magnetic order is undecided, since the lowest states are too close to rank with confidence.", "The gap depends on the order: in r²SCAN+U+rVV10 and on the same k-points, another state, with opposed spins and no net moment, has a gap of 0.26 eV.", "The electrons with a U may settle in several states, and this is the lowest that a search found in this cell.", "The crystal comes out as a metal with its U, which suits insulators: a U favours moments, and an order of charges or orbitals that would open a gap can be missed."]}, "run_times": {"this_property": ["Our DFT code, r²SCAN+U+rVV10 single point with density of states (4 atoms, 12×12×12 k-mesh, 23×23×23 k-mesh for the density of states, spin-polarised): 57 s on 16 vCPUs (Intel Xeon)."]}}